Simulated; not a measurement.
{"formula": "Ce3MgAlS7", "space_group": "P6_3", "property": "magnetic ground state among collinear orders", "method": {"name": "r²SCAN", "program": "dft", "known_error": "On compounds of Ce, Yb and the actinides in our tests, it told rightly whether a magnet has a net moment or is an antiferromagnet in 29 of 41, and gave moments to 30 of 43 that have no magnetic order."}, "notes": ["The moments are spins alone, and a site's is that within a sphere whose radius is about 0.4 of its atom's shortest bond.", "r²SCAN leaves the 4f electron of trivalent Ce at the Fermi level, which can make an insulator a metal. A partly filled 4f shell has several states in r²SCAN, and a calculation can end in one that is up to 0.1 eV per atom above the lowest.", "The moment on Ce is the spin alone, without the orbital moment, which opposes the spin and is usually larger."], "caution": "Some of these results are doubtful; see the notes after them.", "values": {"magnetic_order": "ferromagnetic", "kind_of_order_is_decided_in_this_method": false, "net_moment_μB_per_formula_unit": 3.0, "magnetisation_T": 0.13, "site_moments_μB": {"Ce": 0.99}}, "structure": {"cell": {"a": 10.133, "c": 6.116}, "sites": [["Ce", "6c", 0.1421, 0.3767, 0], ["Mg", "2a", 0, 0, 0.2965], ["Al", "2b", "1/3", "2/3", 0.42], ["S", "2b", "1/3", "2/3", 0.7839], ["S", "6c", 0.0918, 0.2361, 0.5537], ["S", "6c", 0.1008, 0.5809, 0.2723]], "relaxed_in": "r²SCAN", "starting_structure": "a calculated one from the Materials Project"}, "ground_state": {"method": "r²SCAN", "program": "dft", "energy_above_hull_meV_per_atom": 0}, "notes_on_the_results": {"notes": ["By their coarse meshes of k-points, the list's energies can be several meV off.", "The magnetic order is undecided, since the runs disagree on how the lowest states rank. One of them has a net moment of 2.0 μB per formula unit, and the values are for another. The pairs that S bridges at over 140° are Ce–S–Ce at 5.58 Å (143°) and 5.78 Å (159°).", "This is the lowest state found from 14 collinear starts. The list's distances and energies, per Ce, are from rougher runs with fewer k-points, on the structure relaxed from parallel spins. With the full k-points, and relaxed only where that promised a gain, the best other state lies 0.2 meV per Ce higher. The list leaves out further states, from −7.3 up.", "Beside the open 4f shell of trivalent Ce, the gap in r²SCAN usually opens at the 4f levels, and one of this size was typically a third of HSE06's in our tests."]}}